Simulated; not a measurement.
{"formula": "CuAlAt4", "space_group": "I-4", "property": "spin–orbit splittings at the band edges", "method": {"name": "r²SCAN with spin–orbit coupling", "program": "dft", "known_error": "In our tests on 11 semiconductors with no atom heavier than tellurium, r²SCAN's split-off energies were typically 5% under the measured ones (in Carrier and Wei, arXiv:cond-mat/0403409), while its gaps are usually too narrow, and its spin splittings have had only one test against measurement (Sakano et al., arXiv:1205.3005)."}, "notes": ["The bands, and so the gap, were made self-consistent with spin–orbit coupling, with no atom moved.", "Coordinates of k are in the reciprocal axes of the conventional cell.", "The remaining notes are on the crystal's structure and ground state.", "Nearly all the compounds of At from which the hull is built are copies of like elements' compounds, so a missing competing phase is likelier than usual.", "Spin–orbit coupling, left out unless a result names it, is strong in At. In our r²SCAN tests it raised four astatides' formation energies by 0.2 eV per At atom, lowered KAtF₄'s by as much, and narrowed the astatides' gaps by up to 0.9 eV.", "The gap in r²SCAN+rVV10 is typically 20 to 30% too narrow, by our tests.", "With spin–orbit coupling a gap in r²SCAN+rVV10 is usually too narrow, so it needn't be nearer the real one than the gap without."], "values": {"r²SCAN_gap_without_the_coupling_eV": 2.01, "r²SCAN_gap_with_the_coupling_eV": 1.35, "valence_top_at": "near k = (0.01, 0.01, 0)", "conduction_bottom_at": "near k = (0.01, 0.01, 0)", "valence_spin_splitting_meV": 2, "valence_spin_splitting_coefficient_α_eV_Å": 0.12, "conduction_spin_splitting_meV": 5, "conduction_spin_splitting_coefficient_α_eV_Å": 0.34}, "structure": {"cell": {"a": 6.267, "c": 11.75}, "sites": [["Cu", "2a", 0, 0, 0], ["Al", "2c", 0, 0.5, 0.25], ["At", "8g", 0.2555, 0.2569, 0.1228]], "relaxed_in": "r²SCAN+rVV10", "starting_structure": "a guess, made by putting other elements into another crystal's structure, with its cell estimated from like compounds, by learned potentials and a fit to DFT's volumes"}, "ground_state": {"method": "r²SCAN+rVV10", "program": "dft", "energy_above_hull_meV_per_atom": 0, "magnetic_order": "none"}, "notes_on_the_results": {"notes": ["Without the coupling, the valence edge at Γ has three levels within 18 meV. With it, the second pair of levels there lies 57 meV lower than the first, and the third 1.23 eV lower. The closest fit to one threefold level has a split-off energy of 1.20 eV. That doesn't count as a value, since without the coupling another level lies 913 meV lower, and the coupling here may be strong enough to mingle the two.", "Without the coupling, the conduction edge isn't a threefold level that lies clear of the other bands, so it gets no split-off energy.", "Spins at the valence edge: the band's two branches lie 1.8 meV apart. The edge lies 0.007 Å⁻¹ from Γ, where time reversal makes them meet, and under 1 meV higher than the band there. Near Γ they part by 2αk, with a linear coefficient α of 0.12 eV Å across [0 0 1] and next to nothing along it. The spins turn the opposite way to k as k goes round the point, in Dresselhaus's pattern. Their component along any one axis makes up at most 50% of their squared length, with each direction of k weighted by its splitting squared. Rashba's pattern makes up 0% of the spins' squared length, with the same weights.", "Spins at the conduction edge: the band's two branches lie 5.0 meV apart. The edge lies 0.007 Å⁻¹ from Γ, where time reversal makes them meet, and 1.3 meV lower than the band there. Near Γ they part by 2αk, with a linear coefficient α of 0.34 eV Å across [0 0 1] and next to nothing along it. The spins turn the opposite way to k as k goes round the point, in Dresselhaus's pattern. Their component along any one axis makes up at most 50% of their squared length, with each direction of k weighted by its splitting squared. Rashba's pattern makes up 0% of the spins' squared length, with the same weights."]}, "run_times": {"this_property": ["r²SCAN single point, 2 runs (6 atoms): 13 s (36 k-points) and 34 s (200 k-points) on 4 vCPUs (Intel Xeon).", "r²SCAN single point with band energies, 2 runs (6 atoms, 36 k-points): 14 s (bands at 3 k-points) and 51 s (bands at 62 k-points) on 4 vCPUs (Intel Xeon).", "r²SCAN+SOC single point with band energies (6 atoms, 36 k-points, with a search for the band edges over many further k-points): 69 s on 16 vCPUs (AMD EPYC).", "Together these used 26 vCPU-minutes."]}}